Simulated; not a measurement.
{"formula": "La3Al4Si6", "space_group": "P-3m1", "property": "optical response and colour of a metal", "method": {"name": "r²SCAN", "program": "dft", "known_error": "In our tests on 21 metals, its reflectance near 633 nm missed the measured one by 4 percentage points in the median, but by 19 to 28 in copper, TiN and AuAl₂, and in an earlier test by 38 in VN."}, "notes": ["The spectrum is that of independent particles, without local fields or spin–orbit coupling. The free electrons' damping isn't calculated, but taken as 0.1 eV. The transitions between bands are smeared by 0.1 eV, and their lifetimes, which would smooth peaks and dips, are left out.", "A reflectance is a flat surface's at normal incidence, and the colour is that of its mirror reflection in daylight. They and ε are means over polarisations. The film is free-standing and has that mean ε, and the sunlight is AM1.5G. The sphere is far smaller than the wavelength, and a value for a range is a mean over photon energy. The dip is the lowest clear local minimum from 390 to 750 nm, and its place is only rough.", "r²SCAN misplaces the f levels of La, so the transitions from or to them are unreliable.", "The lowest plasmon is taken as the first energy at which ε₁ rises through zero with an ε₂ under 2, or under 5 if that zero is sharp. The strongest peak of energy loss can lie far higher. Over 8 eV ε₁ often grazes zero, so the plasmon can be many eV wide, and another zero could have counted. Its energy hasn't been tested against measurement."], "values": {"unscreened_plasma_energy_of_free_electrons_eV": 3.7, "least_unscreened_plasma_energy_over_polarisations_eV": 1.05, "polarisation_of_plasmon_and_onset": "across c", "lowest_plasmon_eV": 14.39, "interband_onset_eV": null, "reflectance_percent": {"450 nm": 47, "550 nm": 46, "633 nm": 43, "650 nm": 42}, "permittivity_at_633_nm": {"ε1": 7.8, "ε2": 14}, "dip_in_reflectance": {"wavelength_nm": 650, "reflectance_percent": 42}, "interband_ε2": {"0.5 eV": 48, "0.75 eV": 28, "1 eV": 14, "1.25 eV": 12, "1.5 eV": 18, "2 eV": 14, "3 eV": 17, "5 eV": 9.5}, "colour_CIELAB": {"L*": 73, "a*": -2, "b*": -2, "C*": 2}, "sunlight_absorbed_by_an_opaque_piece_percent": 49, "daylight_through_a_10_nm_film_percent": 27, "width_of_hyperbolic_range_eV": 0.05, "absorption_of_a_small_sphere_in_water_um2_per_um3": {"400 to 700 nm": 12, "700 to 1350 nm": 7.2}, "mean_interband_ε2_from_800_to_2500_nm": 20}, "structure": {"cell": {"a": 4.193, "c": 18.582}, "sites": [["La", "1a", 0, 0, 0], ["La", "2c", 0, 0, 0.3868], ["Al", "2d", "1/3", "2/3", 0.1406], ["Al", "2d", "1/3", "2/3", 0.7587], ["Si", "2d", "1/3", "2/3", 0.2775], ["Si", "2d", "1/3", "2/3", 0.503], ["Si", "2d", "1/3", "2/3", 0.8955]], "relaxed_in": "r²SCAN", "starting_structure": "a calculated one from the Materials Project"}, "ground_state": {"method": "r²SCAN", "program": "dft", "energy_above_hull_meV_per_atom": 1, "magnetic_order": "none"}, "notes_on_the_results": {"notes": ["The free electrons' plasma energy is 3.70 eV (4.5 across c and 1.1 along c). The plasmon is given for light polarised across c, where the crystal conducts best. That polarisation's ε₁ first rises through zero at 1.34 eV, but with an ε₂ of 11 that is too damped to count as a plasmon. The lowest zero that is sharp, or has little loss, is the plasmon at 14.39 eV.", "Up to 8 eV, the mean ε₂ of the transitions between bands has local peaks of 20 at 1.6 eV and 19 at 3.4 eV. For light polarised across c, the ε₂ of the transitions between bands is already over 1 at 0.3 eV, the lowest energy that is looked at, so no onset is given. A clear window, in which it stays under 1 just above the plasmon, is looked for only where the plasmon lies under 5 eV.", "At 633 nm, depending on the polarisation, it reflects 41% across c and 46% along c, a contrast of 4 points by the unrounded values.", "Between 0.5 and 5 eV, a small sphere of it in water absorbs with its most prominent peak at 1.27 eV, where its cross-section for each volume is 9.0 μm² per μm³ and ε is −2.6 + 11i for the polarisation that absorbs most. By 5 eV that cross-section has risen further, to 52. The sphere's plasmon needs ε₁ near −3.5 and a small ε₂.", "From 0.39 eV to 0.44 eV the crystal is hyperbolic: ε₁ is negative for one polarisation and positive for another, and in both larger in size than ε₂. The loss matters least at 0.42 eV, where ε is −112 + 102i across c and 46 + 40i along c. Its lower end is set by the negative ε₁, and just beyond it ε is −123 + 124i across c. Its upper end is set by the positive ε₁, and just beyond it ε is 41 + 44i along c."]}, "run_times": {"this_property": ["r²SCAN single point with independent-particle optics (13 atoms, 324 k-points, 153 bands, k·p interpolation between the k-points): 2.0 min on 4 vCPUs (AMD EPYC)."]}}